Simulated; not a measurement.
{"formula": "RbZnAuSe2", "space_group": "Cmme", "property": "relaxed structure and formation energy", "method": {"name": "r²SCAN+rVV10", "program": "dft"}, "notes": ["A learned potential took the relaxation's first steps, and DFT finished it. No distortion of lower symmetry was looked for, except any that an order of spins or orbitals brings, so the crystal may be unstable against one.", "The values with spin–orbit coupling rest on a further run, with no atom moved. All the others leave it out.", "The hull is built from a list of measured and predicted phases of these elements, in the same method. Most of those were relaxed by a learned potential and then loosely by DFT, which in a few left the potential's cell as it was.", "In our tests the cohesive energies of 22 transition metals missed by 0.4 eV per atom on average, and a compound carries its elements' errors in proportion.", "The formation energy is relative to bcc Rb, hcp Zn, fcc Au and trigonal Se.", "Our list of phases has no other structure of this formula, so none was compared.", "The gap in r²SCAN+rVV10 is typically 20 to 30% too narrow, by our tests."], "structure": {"cell": {"a": 6.135, "b": 13.395, "c": 6.544}, "sites": [["Rb", "4g", 0, 0.25, 0.2673], ["Zn", "4a", 0.25, 0, 0], ["Au", "4d", 0, 0, 0.5], ["Se", "8m", 0, 0.1084, 0.7991]], "relaxed_in": "r²SCAN+rVV10", "before_relaxation": {"source": "a calculated one, made by putting other elements into a structure from the Materials Project or the Crystallography Open Database and relaxing it with the learned potential PET-OMat", "space_group": "Cmme", "cell": {"a": 6.345, "b": 13.694, "c": 6.716}, "sites": [["Rb", "4g", 0, 0.25, 0.2615], ["Zn", "4a", 0.25, 0, 0], ["Au", "4d", 0, 0, 0.5], ["Se", "8m", 0, 0.1042, 0.799]]}}, "values": {"formation_energy_eV_per_atom": -0.82, "energy_above_hull_meV_per_atom": 9, "cohesive_energy_eV_per_atom": 3.17, "band_gap_eV": 1.89, "gap_is_direct": true, "least_direct_gap_eV": 1.89, "density_g_per_cm3": 6.25, "volume_Å3_per_atom": 26.89, "magnetic_order": "none", "formation_energy_with_spin_orbit_eV_per_atom": -0.811, "band_gap_with_spin_orbit_eV": 1.81, "least_direct_gap_with_spin_orbit_eV": 1.81, "dimensions_of_bonding": 3, "is_polar": false, "nearest_neighbours_Å": {"Au–Se": 2.44, "Zn–Se": 2.49, "Rb–Se": 3.6}, "neighbours": {"Rb": "8 Se (2 at 3.60, 4 at 3.63 and 2 at 3.96 Å) and 2 Au at 3.68 Å [distorted RbSe₈ cube]", "Zn": "4 Se at 2.49 Å and 2 Zn at 3.07 Å [ZnSe₄ tetrahedron, angles 104 to 116°]", "Au": "2 Se at 2.44 Å (180° apart) and 2 Au at 3.07 Å", "Se": "1 Au at 2.44 Å, 2 Zn at 2.49 Å and 4 Rb (1 at 3.60, 2 at 3.63 and 1 at 3.96 Å)"}, "shortest_distances_of_other_pairs_Å": {"Zn–Au": 3.61}, "lowest_mixture_of_other_formulas": [{"formula": "Rb2Zn3Se4", "space_group": "Ibam", "share_of_atoms": 0.6, "formation_energy_eV_per_atom": -1.075, "structure_is_by_analogy": true}, {"formula": "RbAuSe2", "space_group": "P4/mbm", "share_of_atoms": 0.267, "formation_energy_eV_per_atom": -0.691, "structure_is_by_analogy": true}, {"formula": "Au", "share_of_atoms": 0.133}], "energy_above_that_mixture_meV_per_atom": 9}, "notes_on_the_results": {"notes": ["Through its 4 Se, Zn shares edges with 2 Zn. That count leaves out Rb and Au.", "No moments survive from a start with parallel spins.", "The band gap is direct, at Γ."], "on_the_method": {"known_error": "On compounds with a large volume per atom in our tests, it missed measured formation enthalpies by 0.06 eV per atom and volumes by 1.7% on average. Its competing phases and elements may have used any of our builds. Put on one zero, their energies agreed within 0.13 meV per atom in nine of ten, but about one magnetic run in fifty ended in another state."}}, "run_times": {"relaxation_and_ground_state": ["r²SCAN+rVV10 single point, 3 runs (10 atoms): from 13 s (36 k-points, spin-polarised) to 33 s (144 k-points) on 4 vCPUs (Intel Xeon), summing to 61 s.", "r²SCAN+rVV10 relaxation (10 atoms, 36 k-points, 6 steps): 20 s on 4 vCPUs (Intel Xeon).", "r²SCAN+rVV10 single point with band energies (10 atoms, 36 k-points, bands at 63 k-points): 12 s on 16 vCPUs (Intel Xeon).", "r²SCAN+rVV10 single point with band energies (10 atoms, 36 k-points, bands at 19 k-points): 31 s on 4 vCPUs (Intel Xeon).", "r²SCAN+rVV10+SOC single point with band energies (10 atoms, 36 k-points, bands at 9 k-points): 6 s on 16 vCPUs (AMD EPYC).", "Together these used 12 vCPU-minutes."]}}